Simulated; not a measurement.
{"formula": "Ba4CeS6", "space_group": "R-3c", "property": "band gap", "method": {"name": "HSE06, without phonons or spin–orbit coupling, but for the values that name the coupling", "program": "dft", "known_error": "In our three tests on gaps that end in an empty f level, HSE06 without spin–orbit coupling lay 0 to 1.1 eV above the measured optical gap."}, "notes": ["HSE06's band edges were sought on its k-mesh, at points where the ground state's bands lie at or near their edges, and where its own levels pointed to a narrower gap. So a place that symmetry doesn't fix is usually taken from those bands, and is only rough.", "Coordinates of k are in the reciprocal axes of the conventional cell.", "The remaining notes are on the crystal's structure and ground state.", "r²SCAN leaves the 4f electron of trivalent Ce at the Fermi level, which can make an insulator a metal. A partly filled 4f shell has several states in r²SCAN, and a calculation can end in one that is up to 0.1 eV per atom above the lowest."], "caution": "The crystal's structure or ground state is in some doubt; see the notes after the results.", "structure": {"cell": {"a": 12.212, "c": 15.17}, "sites": [["Ba", "6a", 0, 0, 0.25], ["Ba", "18e", 0.3726, 0, 0.25], ["Ce", "6b", 0, 0, 0], ["S", "36f", 0.0276, 0.1934, 0.3953]], "relaxed_in": "r²SCAN+rVV10", "starting_structure": "a guess, made by putting other elements into another crystal's structure, and relaxing or resizing it with learned potentials"}, "values": {"band_gap_eV": 2.52, "gap_type": "indirect", "valence_top_at": "near k = (0, 0, 1.19)", "conduction_bottom_at": "zone-boundary point k = (0, 0.5, 1)", "least_direct_gap_eV": 2.58, "least_direct_gap_at": "zone-boundary point k = (0, 0.5, 1)", "band_gap_with_spin_orbit_eV": 2.46}, "ground_state": {"method": "r²SCAN+rVV10", "program": "dft", "energy_above_hull_meV_per_atom": 0, "band_gap_eV": 1.48, "magnetic_order": "none"}, "notes_on_the_results": {"notes": ["The gap with spin–orbit coupling is HSE06's, less the 0.06 eV that the coupling takes from the gap in r²SCAN on this structure.", "The remaining notes are on the crystal's structure and ground state.", "Its Ce comes out tetravalent, with no moment, which is doubtful in a compound without N, O, F or Cl: in our tests Ce was trivalent in all 30 such compounds that had a gap and a measured structure, though most of their formulas ask for that. So the real crystal, if it exists, may have moments on Ce, and then a narrower gap or none, whatever the method's usual error."]}, "run_times": {"this_property": ["HSE06 single point with band energies (22 atoms, 3×3×3 k-mesh, bands at 4 k-points): 1.8 min on 32 vCPUs (Intel Xeon).", "r²SCAN single point, 2 runs (22 atoms): 17 s (3×3×3 k-mesh) and 28 s (54 k-points) on 4 vCPUs (Intel Xeon).", "r²SCAN single point with band energies, 3 runs (22 atoms, 3×3×3 k-mesh): from 8 s (bands at 28 k-points) to 26 s (bands at 35 k-points) on 16 vCPUs, summing to 46 s.", "r²SCAN+SOC single point with band energies (22 atoms, 3×3×3 k-mesh, with a search for the band edges over many further k-points): 31 s on 16 vCPUs (Intel Xeon).", "Together these used 80 vCPU-minutes.", "Of these, the runs added for a study of the band edges with spin–orbit coupling (methods run: r²SCAN, r²SCAN+SOC) used 24 vCPU-minutes.", "A calculation may also rest on runs that weren't added for it."]}}